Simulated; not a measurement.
{"material": "amorphous SiO₂/largely crystalline HfO₂ with an oxide layer of 50% Be and 50% V, at 10.9×10¹⁴ cations/cm²", "family": "thinner and thicker dipole layers between amorphous silica and largely crystalline hafnia", "design": {"dopant": "V", "codopant": "Be", "share": 50, "cations": 12}, "added_cations_1e14_per_cm2": {"Be": 5.44, "V": 5.44}, "method": "Learned potentials made this structure. NEP89 quenched the two films, and PET-MAD relaxed them, and then, with every mass set to 25 u, melted the middle of the stack at 5000 K, held it at 3200 K for 4.5 ps, cooled it to 1400 K in 9 ps and then to 100 K, and relaxed it. r²SCAN at 500 eV (PAW, Γ point, dipole correction) then relaxed it for up to 12 steps, towards 0.12 eV/Å. Atoms tagged 0 stayed where the potentials put them, and those tagged 2 moved as one body. The undoped stacks' and crystalline oxides' values were calculated beforehand in the DFT code, with the same PAW files. A threshold shift is the vacuum step of a blank, which is the same stack with a layer of HfO₂, less this stack's. The blank's layer has as many cations as this one. What HSE06 adds to the blank is taken from a blank with eight. No cell was tested for whether bonds still join the silica to the hafnia.", "check_against_measurements": "At this dose the method failed its check. With La, Al and Y, mean shifts from the blank were 0.37 V off, where predicting no shift gives 0.29, though the three came out in the measured order. From the stack with no layer, which wasn't the check's zero, they were 0.20 V off. The measured values were interpolated or scaled from other doses, and the other elements and quantities are unchecked at this one. No measured shift was compared for Be. No measured shift was compared for V.", "limits": "There is no silicon channel, gate metal or fixed charge, and the layer was put at the interface by hand. The potentials have no explicit long-range electrostatics. PET-MAD's energies favour large dipoles more than r²SCAN's do, so it probably exaggerates differences between layers. The slab's free faces can set its gap. The melt's height is fixed by an assumed volume for each oxide, which the added thickness mostly repeats.", "note": "This is one small glass. Its step scatters from glass to glass by 0.6 to 1.2 V, depending on the layer, so only the mean of many is a prediction. A state's shares are as the DFT code divides it among the atoms, and another division would give other shares.", "zero_of_the_shifts": "The blank only adds HfO₂ to HfO₂, which should shift nothing, yet its vacuum step lies 0.41 ± 0.05 V from that of the stack with no layer, for an unknown cause. So the zero of these shifts is unsure by about that much, and those from the blank were mostly more negative than the measured ones. This layer's mean shift is negative from the blank and positive from the stack with no layer, so the calculation doesn't show which way it moves a threshold.", "threshold_shift_of_all_cells_V": {"mean": -0.042, "standard_error": 0.078, "cells": 124, "mean_from_the_stack_with_no_layer": 0.357}, "r2SCAN": {"vacuum_step_hafnia_less_silica_eV": -0.773, "slab_gap_eV": 2.096, "highest_filled_state_shares": {"Si": 0.0, "O": 0.94, "Hf": 0.04, "Be": 0.01, "V": 0.01}, "lowest_empty_state_shares": {"Si": 0.0, "O": 0.24, "Hf": 0.03, "Be": 0.01, "V": 0.73}, "threshold_shift_V": -0.95, "largest_force_left_eV_per_angstrom": 0.09, "dopants": {"Be": {"effective_coordination_number": 3.25, "oxygen_bond_angstrom": 1.584, "share_of_its_oxygens_on_Si": 0.33, "share_of_its_oxygens_on_Hf": 0.5}, "V": {"effective_coordination_number": 3.91, "oxygen_bond_angstrom": 1.734, "share_of_its_oxygens_on_Si": 0.16, "share_of_its_oxygens_on_Hf": 0.52}}, "Si_O_Si_bridges": 43, "oxygens_on_one_Si": 10, "O_O_bonds": 0}, "structure_from_the_learned_potentials": {"cell_angstrom": [10.5, 10.5, 30.0], "elements": "Si Si O O Si O O Si O Si Si Si O O O O Si Si O O O O Si O O O O O Si O Si O O O O O Si O Si O Si O O O O O O O O O Si O Si Si Si Si O Si O O O O O Si Si O O O O O O Si O O O O O O Hf O O O O O Hf O O Hf O Hf O O Hf O O O Hf Hf O Hf Hf O O Hf O O O O Hf Hf O Hf Hf Hf O O O O Hf O O O O O O O Hf O Hf Hf O O Hf O O O O Hf Hf Hf O Hf O O O O O Be V O O Be O O O Be Be O V O V O O V O Be O O O O V O V O O Be O", "tags": "100111101110010111010010101001011010100111000111111010001110000100111010112212212112222221111121121222211212222121211112221111112122212121211122111111111111111111111111111111111", "positions_angstrom": [[8.525, 5.614, 14.128], [10.06, 7.42, 6.339], [2.42, 7.739, 7.478], [3.705, 8.226, 9.833], [2.778, 1.948, 11.736], [0.506, 3.458, 9.439], [6.091, 5.75, 9.995], [6.4, 3.985, 6.886], [6.053, 0.205, 10.94], [1.942, 1.705, 14.6], [8.325, 2.468, 11.205], [7.18, 6.887, 6.033], [9.618, 8.591, 7.391], [4.392, 2.061, 11.86], [2.889, 2.609, 8.402], [0.749, 9.648, 10.079], [0.503, 3.683, 11.04], [7.479, 5.04, 9.545], [6.654, 5.325, 5.943], [0.14, 5.198, 11.411], [2.307, 5.9, 5.682], [6.117, 7.909, 5.302], [4.923, 5.173, 11.013], [0.992, 3.598, 6.876], [4.197, 4.094, 10.035], [8.722, 7.001, 5.473], [10.137, 7.77, 11.235], [6.251, 1.048, 8.45], [8.091, 9.01, 7.756], [5.56, 4.582, 12.348], [3.432, 8.661, 8.328], [2.394, 1.033, 10.486], [2.246, 1.268, 13.083], [0.709, 1.144, 8.323], [7.772, 3.871, 10.652], [4.889, 4.062, 7.455], [9.488, 6.336, 11.285], [2.571, 5.163, 8.156], [4.986, 8.916, 5.927], [2.105, 8.318, 11.932], [1.643, 0.219, 9.306], [0.086, 9.918, 12.718], [0.806, 8.001, 5.435], [0.138, 6.085, 7.1], [6.625, 2.439, 6.305], [8.928, 8.909, 19.061], [8.285, 1.285, 10.145], [8.598, 6.284, 12.654], [9.836, 2.704, 11.718], [8.666, 6.093, 9.886], [3.525, 7.811, 11.374], [2.778, 10.134, 8.321], [0.638, 8.982, 11.574], [1.266, 2.675, 8.211], [3.678, 4.028, 8.522], [6.469, 0.862, 6.825], [3.765, 6.223, 11.425], [5.689, 1.169, 12.187], [7.012, 2.24, 12.28], [7.447, 4.266, 8.085], [7.717, 10.283, 6.769], [4.834, 8.659, 7.534], [3.55, 8.438, 5.241], [7.046, 0.344, 9.68], [1.484, 5.181, 6.93], [7.299, 7.582, 7.519], [1.971, 3.353, 11.622], [7.727, 9.449, 9.262], [3.219, 1.178, 18.872], [5.354, 0.035, 5.9], [6.115, 8.409, 14.729], [2.321, 7.546, 5.863], [1.976, 9.391, 19.011], [7.739, 2.453, 19.307], [3.615, 4.343, 24.708], [6.061, 7.837, 24.756], [2.213, 6.205, 14.785], [6.38, 6.085, 22.944], [7.497, 0.837, 23.224], [5.08, 7.831, 20.869], [3.66, 6.082, 22.748], [4.757, 8.441, 12.254], [2.57, 7.829, 21.177], [8.914, 9.585, 22.747], [7.498, 4.336, 23.23], [8.868, 7.838, 24.704], [3.614, 0.838, 24.699], [2.249, 7.834, 23.225], [6.056, 0.833, 24.749], [3.402, 2.3, 17.244], [10.299, 7.972, 21.011], [7.392, 6.221, 19.43], [1.335, 4.522, 19.248], [6.989, 4.351, 17.46], [8.862, 0.839, 24.7], [10.188, 5.519, 19.456], [3.864, 6.183, 20.651], [10.162, 6.085, 24.333], [3.237, 1.396, 15.483], [2.249, 4.336, 23.23], [4.914, 9.583, 24.327], [6.379, 2.587, 22.941], [1.134, 9.586, 22.946], [6.583, 4.29, 19.389], [8.065, 4.302, 21.03], [6.059, 4.332, 24.759], [10.044, 5.337, 14.714], [8.908, 2.59, 22.747], [4.911, 6.084, 24.335], [2.246, 0.837, 23.228], [3.659, 2.593, 22.749], [9.143, 2.314, 20.679], [7.5, 7.835, 23.229], [3.771, 2.57, 20.472], [1.13, 6.085, 22.938], [7.67, 0.85, 21.136], [8.664, 0.888, 14.001], [0.38, 2.707, 19.754], [8.912, 6.258, 20.663], [8.866, 4.343, 24.705], [3.662, 9.583, 22.743], [1.129, 2.586, 22.938], [5.064, 6.076, 18.848], [5.013, 4.309, 20.761], [6.56, 10.163, 19.01], [4.353, 8.803, 18.72], [3.51, 9.486, 20.536], [5.377, 2.45, 19.006], [10.161, 9.585, 24.334], [3.705, 5.75, 17.379], [0.811, 7.833, 24.755], [0.805, 0.837, 24.757], [4.911, 2.586, 24.334], [5.032, 0.807, 20.849], [0.809, 4.333, 24.756], [2.363, 4.292, 21.046], [3.618, 7.836, 24.698], [6.245, 7.956, 19.192], [10.16, 2.586, 24.332], [6.251, 4.515, 15.753], [7.711, 0.118, 16.444], [1.118, 0.717, 19.03], [6.385, 9.584, 22.936], [8.908, 6.087, 22.747], [4.311, 3.996, 16.362], [1.456, 4.92, 16.95], [2.527, 6.189, 19.118], [2.95, 8.571, 18.076], [6.404, 1.085, 19.811], [2.392, 0.824, 21.086], [5.456, 0.31, 13.519], [2.787, 7.614, 15.37], [10.125, 0.217, 17.657], [6.534, 2.446, 15.343], [7.585, 6.264, 15.259], [6.557, 7.352, 15.944], [10.124, 0.309, 13.845], [7.745, 8.095, 21.07], [9.273, 9.218, 20.731], [5.276, 6.338, 16.169], [4.928, 9.122, 13.86], [3.174, 3.765, 18.658], [1.623, 3.37, 14.66], [8.66, 9.343, 17.22], [3.453, 8.782, 14.591], [6.756, 3.816, 12.765], [9.535, 8.595, 16.143], [10.082, 0.347, 20.519], [9.243, 2.308, 16.223], [7.672, 4.227, 13.93], [1.175, 4.957, 15.268], [1.372, 1.991, 17.329], [7.988, 1.528, 15.438], [0.585, 0.904, 15.011], [2.846, 7.587, 16.878], [0.055, 1.352, 16.56], [7.141, 8.159, 17.264]]}, "structure_after_r2SCAN": {"cell_angstrom": [10.5, 10.5, 30.0], "elements": "Si Si O O Si O O Si O Si Si Si O O O O Si Si O O O O Si O O O O O Si O Si O O O O O Si O Si O Si O O O O O O O O O Si O Si Si Si Si O Si O O O O O Si Si O O O O O O Si O O O O O O Hf O O O O O Hf O O Hf O Hf O O Hf O O O Hf Hf O Hf Hf O O Hf O O O O Hf Hf O Hf Hf Hf O O O O Hf O O O O O O O Hf O Hf Hf O O Hf O O O O Hf Hf Hf O Hf O O O O O Be V O O Be O O O Be Be O V O V O O V O Be O O O O V O V O O Be O", "tags": "100111101110010111010010101001011010100111000111111010001110000100111010112212212112222221111121121222211212222121211112221111112122212121211122111111111111111111111111111111111", "positions_angstrom": [[8.517, 5.488, 14.116], [10.06, 7.42, 6.339], [2.42, 7.739, 7.478], [3.715, 8.18, 9.813], [2.758, 1.86, 11.757], [0.519, 3.438, 9.458], [6.091, 5.696, 10.037], [6.4, 3.985, 6.886], [6.015, 0.142, 10.92], [1.952, 1.513, 14.606], [8.302, 2.398, 11.23], [7.18, 6.887, 6.033], [9.618, 8.591, 7.391], [4.373, 1.98, 11.866], [2.889, 2.609, 8.402], [0.737, 9.582, 10.02], [0.5, 3.622, 11.065], [7.469, 4.979, 9.572], [6.654, 5.325, 5.943], [0.156, 5.14, 11.44], [2.307, 5.9, 5.682], [6.117, 7.909, 5.302], [4.909, 5.113, 11.035], [0.992, 3.598, 6.876], [4.187, 4.058, 10.033], [8.722, 7.001, 5.473], [10.116, 7.704, 11.205], [6.251, 1.048, 8.45], [8.091, 9.01, 7.756], [5.518, 4.498, 12.368], [3.432, 8.661, 8.328], [2.359, 0.988, 10.486], [2.26, 1.115, 13.077], [0.709, 1.144, 8.323], [7.728, 3.78, 10.651], [4.889, 4.062, 7.455], [9.494, 6.264, 11.299], [2.571, 5.163, 8.156], [4.986, 8.916, 5.927], [2.088, 8.254, 11.879], [1.621, 0.193, 9.293], [0.08, 9.856, 12.651], [0.806, 8.001, 5.435], [0.138, 6.085, 7.1], [6.625, 2.439, 6.305], [8.851, 8.729, 19.012], [8.274, 1.221, 10.166], [8.603, 6.204, 12.664], [9.814, 2.656, 11.726], [8.677, 5.999, 9.904], [3.513, 7.749, 11.346], [2.778, 10.134, 8.321], [0.624, 8.915, 11.515], [1.266, 2.675, 8.211], [3.678, 4.028, 8.522], [6.469, 0.862, 6.825], [3.745, 6.164, 11.421], [5.66, 1.074, 12.192], [6.98, 2.146, 12.287], [7.447, 4.266, 8.085], [7.717, 10.283, 6.769], [4.834, 8.659, 7.534], [3.55, 8.438, 5.241], [7.022, 0.313, 9.68], [1.484, 5.181, 6.93], [7.299, 7.582, 7.519], [1.951, 3.266, 11.674], [7.703, 9.422, 9.256], [3.191, 0.917, 18.872], [5.354, 0.035, 5.9], [6.092, 8.247, 14.673], [2.321, 7.546, 5.863], [1.899, 9.175, 18.94], [7.652, 2.22, 19.24], [3.502, 4.122, 24.64], [5.947, 7.616, 24.688], [2.23, 5.986, 14.733], [6.267, 5.864, 22.875], [7.384, 0.616, 23.155], [5.015, 7.61, 20.822], [3.546, 5.861, 22.679], [4.74, 8.378, 12.228], [2.49, 7.613, 21.097], [8.801, 9.364, 22.678], [7.384, 4.115, 23.161], [8.755, 7.616, 24.636], [3.501, 0.617, 24.63], [2.136, 7.613, 23.157], [5.942, 0.611, 24.68], [3.473, 2.052, 17.26], [10.209, 7.77, 20.974], [7.35, 6.008, 19.348], [1.251, 4.278, 19.162], [6.994, 4.153, 17.411], [8.749, 0.618, 24.632], [10.176, 5.356, 19.44], [3.785, 5.978, 20.597], [10.049, 5.864, 24.264], [3.253, 1.195, 15.474], [2.136, 4.115, 23.162], [4.8, 9.362, 24.259], [6.266, 2.366, 22.873], [1.021, 9.364, 22.877], [6.524, 4.08, 19.329], [7.993, 4.087, 20.944], [5.946, 4.111, 24.691], [10.031, 5.163, 14.689], [8.794, 2.369, 22.679], [4.798, 5.862, 24.267], [2.132, 0.616, 23.16], [3.545, 2.372, 22.681], [9.05, 2.09, 20.616], [7.387, 7.614, 23.161], [3.688, 2.374, 20.436], [1.016, 5.863, 22.87], [7.584, 0.618, 21.058], [8.662, 0.725, 13.978], [0.28, 2.497, 19.691], [8.845, 6.054, 20.601], [8.753, 4.122, 24.637], [3.548, 9.362, 22.675], [1.015, 2.364, 22.87], [5.021, 5.831, 18.81], [4.95, 4.061, 20.704], [6.457, 9.959, 18.944], [4.274, 8.544, 18.671], [3.429, 9.274, 20.472], [5.293, 2.226, 18.877], [10.048, 9.363, 24.266], [3.674, 5.54, 17.336], [0.697, 7.612, 24.687], [0.692, 0.616, 24.689], [4.798, 2.364, 24.266], [4.965, 0.628, 20.816], [0.696, 4.112, 24.687], [2.271, 4.057, 20.975], [3.505, 7.615, 24.629], [6.188, 7.73, 19.143], [10.046, 2.365, 24.264], [6.239, 4.355, 15.726], [7.656, -0.034, 16.419], [1.073, 0.502, 18.991], [6.272, 9.363, 22.867], [8.795, 5.866, 22.679], [4.319, 3.798, 16.353], [1.379, 4.724, 16.891], [2.481, 5.943, 19.049], [2.87, 8.332, 18.032], [6.312, 0.878, 19.739], [2.284, 0.598, 21.026], [5.431, 0.201, 13.516], [2.781, 7.405, 15.323], [10.072, 0.012, 17.61], [6.544, 2.304, 15.289], [7.579, 6.124, 15.251], [6.527, 7.187, 15.92], [10.122, 0.171, 13.825], [7.653, 7.882, 20.996], [9.186, 9.019, 20.689], [5.247, 6.174, 16.14], [4.902, 9.003, 13.853], [3.098, 3.522, 18.602], [1.623, 3.17, 14.646], [8.617, 9.177, 17.175], [3.426, 8.602, 14.557], [6.705, 3.713, 12.771], [9.452, 8.433, 16.063], [10.007, 0.136, 20.478], [9.25, 2.114, 16.21], [7.678, 4.106, 13.879], [1.162, 4.761, 15.214], [1.385, 1.754, 17.303], [7.983, 1.366, 15.416], [0.591, 0.707, 14.994], [2.779, 7.362, 16.825], [0.059, 1.147, 16.534], [7.08, 7.99, 17.228]]}, "run_times": ["melt and quench of 2 cells with the learned potential PET-MAD, 64 runs (177 atoms): 2,160 to 5,797 s each on 4 vCPUs (AMD EPYC, Intel Xeon).", "r²SCAN relaxation, 128 runs (177 atoms): 133 to 955 s each on 16 vCPUs (AMD EPYC, Intel Xeon).", "HSE06 single point, 4 runs (177 atoms): 702 to 1,275 s each on 16 vCPUs (AMD EPYC, Intel Xeon)."]}